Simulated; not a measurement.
{"formula": "W2RhPt6", "space_group": "C2/m", "property": "orbital make-up of the electronic states", "method": {"name": "r²SCAN, with Löwdin's projections of the states", "program": "our DFT code", "known_error": "In our tests on 61 crystals, our DFT code and VASP agreed within 0.05 eV on a centre and 1 point on a share nine times in ten, but another choice of orbitals often changes a share by 10 to 60% of itself, and typically moves a centre by 0.1 eV, or by 0.3 for an early metal's d and 0.7 for a metal's p."}, "notes": ["Our DFT code projects the states on free atoms' orbitals, made orthogonal by Löwdin's method, and our own script averages over energy, so counts and shares are approximate.", "A shell's centre is the mean energy of the middle 80% of its filled states, over all its element's atoms, and its marks are the means around their 10% and 90% points. Its count includes its share of the bonds, so a formally empty shell has one too.", "Energies are from the Fermi level, and states are counted down to −12 eV, or −17 for W 5d. A shell may have gaps between its marks, so its centre is a mean and needn't be a level. Weight in a distant band can pull a mark far out, and the centre too.", "Densities of states are of both spins, and are converged to about 5%, except beside narrow peaks and in dips. Those at the Fermi level are averaged over about 0.1 eV, so beside a steep edge they take in its tail.", "The rest of the states lies in shells that aren't named, such as most elements' outer s, or in no orbital, as between the atoms. Most metals' empty p shells aren't projected on, so their neighbours' counts and shares take in part of that weight.", "These states are calculated without spin–orbit coupling, which would split Pt 5d and W 5d."], "values": {"filled_shells": {"W 5d": {"electrons_per_atom": 4.8, "centre_eV": -3.38, "lower_mark_eV": -6.5, "upper_mark_eV": -0.6}, "Rh 4d": {"electrons_per_atom": 8.2, "centre_eV": -2.82, "lower_mark_eV": -5.6, "upper_mark_eV": -0.6}, "Pt 5d": {"electrons_per_atom": 8.9, "centre_eV": -3.87, "lower_mark_eV": -6.4, "upper_mark_eV": -1.1}}, "states_at_the_fermi_level_per_eV_per_atom": 0.77, "mean_states_per_eV_per_atom_in_ranges_from_the_fermi_level": {"−1.5 to 0 eV": 0.97, "−0.3 to 0 eV": 0.92, "0 to 0.3 eV": 0.67, "0 to 1.5 eV": 0.65}, "shares_at_the_fermi_level_percent": {"Pt 5d": 52, "W 5d": 24, "Rh 4d": 13, "the rest": 11}, "states_at_the_fermi_level_per_eV_per_atom_of_its_element": {"W 5d": 0.83, "Rh 4d": 0.91, "Pt 5d": 0.6}}, "structure": {"cell": {"a": 12.147, "b": 2.762, "c": 8.322, "beta": 103.23}, "sites": [["W", "4i", 0.3334, 0, 0.7785], ["Rh", "2a", 0, 0, 0], ["Pt", "4i", 0.0051, 0, 0.329], ["Pt", "4i", 0.3299, 0, 0.4405], ["Pt", "4i", 0.3326, 0, 0.1052]], "relaxed_in": "r²SCAN", "starting_structure": "a calculated one from the Alexandria database"}, "ground_state": {"method": "r²SCAN", "program": "our DFT code", "energy_above_hull_meV_per_atom": 90, "magnetic_order": "none"}, "notes_on_the_results": {"notes": ["Within 1.5 eV of the Fermi level the density of states, per eV and atom and averaged over about 0.1 eV, is highest (1.07) at −0.65 eV. Within 1.5 eV of the Fermi level it is lowest (0.57) at +1.00 eV."]}, "run_times": {"this_property": ["Our DFT code, r²SCAN single point with density of states (9 atoms, 845 k-points, 4,608-point k-mesh for the density of states): 94 s on 16 vCPUs (Intel Xeon)."]}}